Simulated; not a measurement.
{"formula": "MoPd2Au", "space_group": "R3m", "property": "plasma frequency and Fermi velocity", "method": {"name": "r²SCAN", "program": "The DFT code and BoltzTraP2 26.3.1", "known_error": "In our tests on 28 metals, its plasma frequencies missed the measured ones by 13% in the median and were mostly too high, most of all in the magnets Fe and FeSn, at 1.7 and 2.6 times the measured."}, "notes": ["BoltzTraP2 interpolated the bands from 338 irreducible k-points. The sums over the Fermi surface are at 300 K, without spin–orbit coupling. The plasma frequency is Drude's, unscreened. All electrons are taken to have one mean free path λ, which isn't calculated. Correlations that make electrons heavier are left out."], "values": {"plasma_frequency_eV": 5.99, "rms_fermi_velocity_1e5_m_per_s": 5.39, "resistivity_times_mean_free_path_1e-16_ohm_m2": 9.03, "lowest_plasma_frequency_eV": 4.64, "highest_plasma_frequency_eV": 6.57, "resistivity_times_mean_free_path_along_best_axis_1e-16_ohm_m2": 7.48, "resistivity_times_mean_free_path_along_worst_axis_1e-16_ohm_m2": 15.4}, "structure": {"cell": {"a": 2.82, "c": 27.311}, "sites": [["Mo", "3a", 0, 0, 0], ["Pd", "3a", 0, 0, 0.2547], ["Pd", "3a", 0, 0, 0.4121], ["Au", "3a", 0, 0, 0.8333]], "relaxed_in": "r²SCAN", "starting_structure": "a calculated one from the Alexandria database"}, "ground_state": {"method": "r²SCAN", "program": "dft", "energy_above_hull_meV_per_atom": 39, "magnetic_order": "none"}, "notes_on_the_results": {"notes": ["The plasma frequency is 6.57 eV in the ab plane and 4.64 along c, with a root mean square of 5.99. On their own k-mesh, these sums have 0.74 states per eV and atom at the Fermi level.", "The resistivity times λ is 7.48 × 10⁻¹⁶ Ω m² in the ab plane and 15.4 along c, with a harmonic mean of 9.03."]}, "run_times": {"this_property": ["r²SCAN single point with band energies, 3 runs (4 atoms, 784 k-points): from 26 s (bands at 140 k-points) to 40 s (bands at 320 k-points) on 4 vCPUs (Intel Xeon), summing to 1.8 min.", "BoltzTraP2, band interpolation and Boltzmann transport, 2 runs (4 atoms, 6 bands): 11 s (140 irreducible k-points) and 11 s (338 irreducible k-points) on 4 vCPUs (AMD EPYC).", "Together these used 8.5 vCPU-minutes."]}}